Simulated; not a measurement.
{"formula": "RbZrP2Se7", "space_group": "C2", "property": "electric field gradients and quadrupole couplings", "method": {"name": "r²SCAN+rVV10", "program": "dft", "known_error": "In our tests on 74 crystals, none a known magnet or with a U, 83 quadrupole couplings lay typically 10% from the measured ones, but small ones can be far off, and in four salts with nearly degenerate d orbitals Fe's Mössbauer splittings were mostly 1.6 to 3 times too large."}, "notes": ["The gradients are for atoms at rest. Vzz is the tensor's principal value of largest size. A coupling is the size of eQVzz/h, for the isotope's tabulated quadrupole moment Q (Stone, IAEA, INDC(NDS)-0833, 2021). A site's number counts its element's sites in the structure's order.", "The gradients are those of the magnetic state, whose order, uneven filling of the orbitals or slight distortion can give a site a gradient or an asymmetry that the structure's symmetry forbids. Where it makes a site's atoms differ, the largest is given. An NQR line leaves out the hyperfine field of that order, which would split it."], "caution": "Some of these results are doubtful; see the notes after them.", "structure": {"cell": {"a": 9.366, "b": 10.244, "c": 6.683, "beta": 99.49}, "sites": [["Rb", "2a", 0, 0, 0], ["Zr", "2b", 0, 0.621, 0.5], ["P", "4c", 0.1909, 0.2631, 0.5897], ["Se", "2b", 0, 0.1181, 0.5], ["Se", "4c", 0.1209, 0.4338, 0.7551], ["Se", "4c", 0.1504, 0.653, 0.1922], ["Se", "4c", 0.2083, 0.7875, 0.6842]], "relaxed_in": "r²SCAN+rVV10", "starting_structure": "a calculated one from the Open Quantum Materials Database"}, "values": {"sites": {"Rb": {"Vzz_1e21_V_per_m2": 1.95, "asymmetry": 0.95, "Vzz_axis": "along b", "isotope": "87Rb", "quadrupole_coupling_size_MHz": 6.29, "highest_NQR_line_MHz": 3.58}, "Zr": {"Vzz_1e21_V_per_m2": -7.49, "asymmetry": 0.17, "isotope": "91Zr", "quadrupole_coupling_size_MHz": 31.9, "highest_NQR_line_MHz": 9.51}, "P": {"Vzz_1e21_V_per_m2": 2.51, "asymmetry": 0.02}, "Se1": {"Vzz_1e21_V_per_m2": -47.0, "asymmetry": 0.43}, "Se2": {"Vzz_1e21_V_per_m2": 44.9, "asymmetry": 0.13}, "Se3": {"Vzz_1e21_V_per_m2": 42.4, "asymmetry": 0.05}, "Se4": {"Vzz_1e21_V_per_m2": 44.2, "asymmetry": 0.17}}}, "ground_state": {"method": "r²SCAN+rVV10", "program": "dft", "energy_above_hull_meV_per_atom": 74, "magnetic_order": "antiferromagnetic"}, "notes_on_the_results": {"notes": ["At Zr, P, Se1, Se2, Se3 and Se4, a coarser mesh of k-points may change the gradient by up to a quarter, or by 0.04 × 10²¹ V/m² where it is small.", "Where the asymmetry is near 1, Vzz's sign and axis say little.", "The remaining notes are on the crystal's structure and ground state.", "Only some starts reach its moments, and DFT often gives such a metal moments that the real one lacks, so this one's may not be real.", "The ground state's bands, in r²SCAN+rVV10, touch or overlap only slightly, and that functional can close a real gap."]}, "run_times": {"this_property": ["r²SCAN+rVV10 single point with electric field gradients, 2 runs (22 atoms, spin-polarised): 5.5 min (144 k-points) and 13 min (320 k-points) on 16 vCPUs (Intel Xeon)."]}}